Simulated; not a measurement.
{"formula": "Ga2TeSe2", "space_group": "I4_1md", "property": "quasiparticle band gap", "method": {"name": "G₀W₀ from r²SCAN, without phonons or spin–orbit coupling, but for the values that name the coupling", "program": "dft", "known_error": "In our tests on 16 semiconductors with heavy atoms, none an oxide, G₀W₀ from r²SCAN missed the measured band gap by 0.2 eV on average without spin–orbit coupling, and by 0.13 with it."}, "notes": ["For the gap with spin–orbit coupling, each band edge is moved as the coupling moves it in r²SCAN.", "Excitons absorb light below this gap: by some tens of meV in a covalent semiconductor, by up to several tenths of an eV in an oxide, and by 1 to 4 eV where molecular ions or separate groups, such as NO₂⁻ or VO₄³⁻, hold them.", "The DFT code gives the quasiparticle levels, and our own scripts extrapolate them in plane waves and k-points and interpolate them onto a denser mesh of k-points.", "Coordinates of k are in the reciprocal axes of the conventional cell."], "values": {"band_gap_eV": 2.99, "gap_type": "indirect", "valence_top_at": "Γ", "conduction_bottom_at": "zone-boundary point k = (0.5, 0, 0.5)", "least_direct_gap_eV": 3.12, "least_direct_gap_at": "Γ", "numerical_error_eV": 0.06, "quasiparticle_weight_at_valence_top": 0.77, "quasiparticle_weight_at_conduction_bottom": 0.8, "gap_between_the_same_states_in_r²SCAN_eV": 2.05, "gap_between_the_same_states_with_bare_exchange_eV": 7.8, "band_gap_with_spin_orbit_eV": 2.82, "least_direct_gap_with_spin_orbit_eV": 2.92}, "structure": {"cell": {"a": 7.279, "c": 10.672}, "sites": [["Ga", "8b", 0, 0.2252, 0], ["Te", "4a", 0, 0, 0.5994], ["Se", "8b", 0, 0.2497, 0.2256]], "relaxed_in": "r²SCAN+rVV10", "starting_structure": "a calculated one from the Materials Project"}, "ground_state": {"method": "r²SCAN+rVV10", "program": "dft", "energy_above_hull_meV_per_atom": 0, "band_gap_eV": 2.02, "band_gap_with_spin_orbit_eV": 1.85, "magnetic_order": "none"}, "notes_on_the_results": {"notes": ["G₀W₀ starts from r²SCAN without rVV10, whose gap on this structure is 2.05 eV.", "On 32 k-points, with the screening and the empty bands cut off at 100 eV, G₀W₀'s gap is an unconverged 2.89 eV. Extrapolating the mesh, from 16 and 32 points, changes that by +0.01 eV. Extrapolating the basis, by runs with harder PAW files and cutoffs of up to 260 eV on a coarser mesh, and by a remainder that is fitted to higher cutoffs in small cells, changes it by +0.08 eV. The numerical error is about ±0.06 eV, mostly from the basis."]}, "run_times": {"this_property": ["G₀W₀@r²SCAN quasiparticle energies with their ground state, 5 runs (10 atoms): from 11 s (4 k-points, 716 bands, 100 eV screening cutoff) to 70 s (4 k-points, 1,451 bands, 165 eV screening cutoff) on 4 vCPUs (AMD EPYC), summing to 2.9 min.", "G₀W₀@r²SCAN quasiparticle energies with their ground state, 2 runs (10 atoms): 32 s (32 k-points, 716 bands, 100 eV screening cutoff) and 69 s (4 k-points, 2,782 bands, 260 eV screening cutoff) on 16 vCPUs (AMD EPYC).", "r²SCAN+rVV10 single point with band energies, 2 runs (10 atoms, 75 k-points, bands at 2 k-points): 7 to 9 s each on 4 vCPUs (AMD EPYC).", "r²SCAN single point, 2 runs (10 atoms): 11 s (75 k-points) and 16 s (5×5×5 k-mesh) on 4 vCPUs (Intel Xeon 6975P-C).", "r²SCAN single point with band energies, 2 runs (10 atoms, 75 k-points): 20 s (bands at 18 k-points) and 23 s (bands at 43 k-points) on 4 vCPUs (Intel Xeon 6975P-C).", "r²SCAN+SOC single point with band energies (10 atoms, 75 k-points, with a search for the band edges over many further k-points): 98 s on 4 vCPUs (Intel Xeon 6975P-C).", "Together these used 51 vCPU-minutes."]}}